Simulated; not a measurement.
{"formula": "CrCoNi", "space_group": "Imm2", "property": "magnetic ground state among collinear orders", "method": {"name": "r²SCAN", "program": "dft", "known_error": "On metals of V to Ni other than oxides and halides in our tests, it told rightly whether a magnet has a net moment or is an antiferromagnet in 82 of 96, made strong magnets' net moments 14% too large on average, and gave moments to 13 of 22 that have no magnetic order. Its competing phases and elements may have used any of our builds. Put on one zero, their energies agreed within 0.13 meV per atom in nine of ten, but about one magnetic run in fifty ended in another state."}, "notes": ["The moments are spins alone, and a site's is that within a sphere whose radius is about 0.4 of its atom's shortest bond.", "r²SCAN puts the magnetic metals Cr, Fe and Co too low in energy beside many of their compounds, so one that has been made can seem unstable, most of all where that element is among its competing phases.", "Plain r²SCAN's moments in the antiferromagnetic metals that we tested were about right where the measured ones are large, but 1 to 2 μB too high where those are about 2 μB or less. Plain r²SCAN also gives moments, small or large, to many metals that have no magnetic order."], "caution": "Some of these results are doubtful; see the notes after them.", "structure": {"cell": {"a": 2.568, "b": 3.447, "c": 7.654}, "sites": [["Cr", "2a", 0, 0, 0], ["Co", "2a", 0, 0, 0.3267], ["Ni", "2a", 0, 0, 0.6674]], "relaxed_in": "r²SCAN", "starting_structure": "a calculated one from the Alexandria database"}, "values": {"magnetic_order": "antiferromagnetic", "kind_of_order_is_decided_in_this_method": true, "net_moment_μB_per_formula_unit": 0.0, "site_moments_μB": {"Cr": [2.34, -2.34], "Co": [1.54, -1.54], "Ni": [0.09, -0.09]}, "list_of_orders": [{"order": "spins opposed in all of the Co–Cr pairs at 2.50 Å, half at 2.53 Å and all of the Cr–Cr pairs at 3.45 Å", "energy_meV_per_magnetic_atom": -97}, {"order": "the ground state's order (spins opposed in all of the Co–Cr pairs at 2.50 Å, half at 2.53 Å and none of the Cr–Cr pairs at 3.45 Å)", "energy_meV_per_magnetic_atom": -95}, {"order": "spins opposed in none of the Co–Cr pairs at 2.50 Å, all at 2.53 Å and none of the Cr–Cr pairs at 3.45 Å", "energy_meV_per_magnetic_atom": -37}, {"order": "Co opposed to Cr (spins opposed in all of the Co–Cr pairs at 2.50 Å, all at 2.53 Å and none of the Cr–Cr pairs at 3.45 Å)", "energy_meV_per_magnetic_atom": 0}]}, "ground_state": {"method": "r²SCAN", "program": "dft", "energy_above_hull_meV_per_atom": 158}, "notes_on_the_results": {"notes": ["By their coarse meshes of k-points, the list's energies can be several meV off.", "Spins are opposed in all of the Co–Cr pairs at 2.50 Å and in half at 2.53 Å.", "This is the lowest state found from 27 collinear starts. The list's distances and energies, per Cr or Co atom, are from rougher runs with fewer k-points, on one structure close to the final one. With the two compared states relaxed and with the full k-points, this state lies 94 meV per Cr or Co atom below the state that parallel spins led to. The order that is lowest in the list ends 3.1 meV per Cr or Co atom above this one. Some spins of a parallel start turned over by themselves, so there is no relaxed parallel state to compare with. The list leaves out further states, from −8.6 up.", "In its magnetic order, a distortion strains the crystal by up to 0.5% and shifts atoms by up to 0.04 Å, which is averaged out in the structure that is given."]}}